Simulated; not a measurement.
{"material": "amorphous Hf₀.₆Ga₀.₄O₁.₈ on GaN", "family": "amorphous insulators on GaN and silicon carbide", "design": {"channel": "GaN", "host": "Hf", "guest": "Ga", "share": 0.4, "nitrogen": 0}, "what": "one periodic stack of amorphous Hf₀.₆Ga₀.₄O₁.₈ and GaN(0001), with two interfaces", "formula": "Ga136Hf24H18N120O81", "method": "Quenched from the melt with the learned potential PET-MAD, and partly relaxed in r²SCAN with the channel's inner planes held. The barriers use this stack's line-up, HSE06 edges for the channel, and dielectric-dependent PBE0 edges for the vibrating glass. The channel is two mirrored halves, whose backs are capped with hydrogen and face each other across a gap.", "check_against_measurements": {"summary": "Barriers for holes were compared with 18 photoemission values from three groups, mostly of simple oxides on GaN. A change of insulator within one group's values was 0.63 eV off, against 1.03 eV for predicting no change, but among the metal oxides alone it was hardly better than predicting no change. Barriers for electrons failed the same check (1.6 eV off, no better than no change), and oxynitrides, the interface's own dipole and the other properties are unchecked.", "properties": {"barrier for holes": {"bar": "missed, with an error in a change of 0.63 eV, where 0.5 was allowed and predicting no change gives 1.03", "least_change_taken_as_resolved": "0.65 eV"}}, "failed": {"barrier for electrons": "an error in a change of 1.63 eV, against a bar of 0.50 and 1.60 for predicting no change"}}, "caveats": ["The hybrid's gaps of these glasses can miss those of real films by about 2 eV either way. Silica's is 9.9 eV against a measured 8.9 (Afanas'ev and Stesmans, 2000), and MgO's barriers on GaN are 2.3 eV for holes and 0.1 for electrons, against a measured 1.2 and 2.8 (Supardan and colleagues, 2019)."], "caution": "Some of these results are doubtful; see the notes after them.", "against_photoemission": "This very pair wasn't compared. In the check's HfO₂ on GaN, the barrier for holes is 0.31 eV above the median of 2 series of measurements (whose values span 1.3 eV). This design may miss by another amount.", "quench_ps": 13.8, "barriers_ev": {"electrons": 1.38, "holes": 1.239}, "r2scan_gap_at_one_k_point_ev": 2.341, "largest_force_left_ev_angstrom": 0.05, "structure_from_learned_potential": {"lattice_angstrom": [[9.567, 5.524, 0.0], [-9.567, 5.524, 0.0], [0.0, 0.0, 45.867]], "sites_fractional": [["Ga", 0.0048, 0.5058, 0.6112], ["Ga", 0.1731, 0.8429, 0.6118], ["Ga", 0.0023, 0.005, 0.6112], ["Ga", 0.1678, 0.3379, 0.6101], ["Ga", 0.3363, 0.6735, 0.6087], ["Ga", 0.3336, 0.17, 0.612], ["Ga", 0.5034, 0.5092, 0.61], ["Ga", 0.6729, 0.843, 0.6102], ["Ga", 0.5074, 0.0097, 0.6117], ["Ga", 0.6698, 0.3402, 0.6141], ["Ga", 0.8338, 0.6714, 0.6142], ["Ga", 0.838, 0.1764, 0.6127], ["N", 0.1691, 0.6747, 0.5973], ["N", 0.3382, 0.0075, 0.5978], ["N", 0.1693, 0.1711, 0.5972], ["N", 0.3351, 0.505, 0.5966], ["N", 0.5044, 0.8414, 0.5971], ["N", 0.5021, 0.3388, 0.5991], ["N", 0.6705, 0.6738, 0.5974], ["N", 0.8369, 0.0097, 0.5973], ["N", 0.674, 0.1783, 0.5977], ["N", 0.8363, 0.5053, 0.5991], ["N", 0.002, 0.8355, 0.5988], ["N", 0.0028, 0.3392, 0.5972], ["Ga", 0.1664, 0.6677, 0.5548], ["Ga", 0.3341, 0.0008, 0.5552], ["Ga", 0.1671, 0.1669, 0.555], ["Ga", 0.3334, 0.5003, 0.5544], ["Ga", 0.5012, 0.8351, 0.5548], ["Ga", 0.5007, 0.3335, 0.5557], ["Ga", 0.6678, 0.6678, 0.555], ["Ga", 0.8339, 0.0018, 0.555], ["Ga", 0.6683, 0.1688, 0.5555], ["Ga", 0.8332, 0.5004, 0.556], ["Ga", 0.9998, 0.8329, 0.5558], ["Ga", 0.9995, 0.3334, 0.5549], ["N", 0.0, 0.5, 0.5411], ["N", 0.1667, 0.8333, 0.5411], ["N", 0.0, 0.0, 0.5411], ["N", 0.1667, 0.3333, 0.5411], ["N", 0.3333, 0.6667, 0.5411], ["N", 0.3333, 0.1667, 0.5411], ["N", 0.5, 0.5, 0.5411], ["N", 0.6667, 0.8333, 0.5411], ["N", 0.5, 0.0, 0.5411], ["N", 0.6667, 0.3333, 0.5411], ["N", 0.8333, 0.6667, 0.5411], ["N", 0.8333, 0.1667, 0.5411], ["Ga", 0.0, 0.5, 0.4985], ["Ga", 0.1667, 0.8333, 0.4985], ["Ga", 0.0, 0.0, 0.4985], ["Ga", 0.1667, 0.3333, 0.4985], ["Ga", 0.3333, 0.6667, 0.4985], ["Ga", 0.3333, 0.1667, 0.4985], ["Ga", 0.5, 0.5, 0.4985], ["Ga", 0.6667, 0.8333, 0.4985], ["Ga", 0.5, 0.0, 0.4985], ["Ga", 0.6667, 0.3333, 0.4985], ["Ga", 0.8333, 0.6667, 0.4985], ["Ga", 0.8333, 0.1667, 0.4985], ["N", 0.1667, 0.6667, 0.4845], ["N", 0.3333, 1.0, 0.4845], ["N", 0.1667, 0.1667, 0.4845], ["N", 0.3333, 0.5, 0.4845], ["N", 0.5, 0.8333, 0.4845], ["N", 0.5, 0.3333, 0.4845], ["N", 0.6667, 0.6667, 0.4845], ["N", 0.8333, 1.0, 0.4845], ["N", 0.6667, 0.1667, 0.4845], ["N", 0.8333, 0.5, 0.4845], ["N", 0.0, 0.8333, 0.4845], ["N", 1.0, 0.3333, 0.4845], ["Ga", 0.1667, 0.6667, 0.4418], ["Ga", 0.3333, 1.0, 0.4418], ["Ga", 0.1667, 0.1667, 0.4418], ["Ga", 0.3333, 0.5, 0.4418], ["Ga", 0.5, 0.8333, 0.4418], ["Ga", 0.5, 0.3333, 0.4418], ["Ga", 0.6667, 0.6667, 0.4418], ["Ga", 0.8333, 1.0, 0.4418], ["Ga", 0.6667, 0.1667, 0.4418], ["Ga", 0.8333, 0.5, 0.4418], ["Ga", 0.0, 0.8333, 0.4418], ["Ga", 1.0, 0.3333, 0.4418], ["N", 0.0, 0.5, 0.4279], ["N", 0.1667, 0.8333, 0.4279], ["N", 0.0, 0.0, 0.4279], ["N", 0.1667, 0.3333, 0.4279], ["N", 0.3333, 0.6667, 0.4279], ["N", 0.3333, 0.1667, 0.4279], ["N", 0.5, 0.5, 0.4279], ["N", 0.6667, 0.8333, 0.4279], ["N", 0.5, 0.0, 0.4279], ["N", 0.6667, 0.3333, 0.4279], ["N", 0.8333, 0.6667, 0.4279], ["N", 0.8333, 0.1667, 0.4279], ["Ga", 0.0, 0.5, 0.3852], ["Ga", 0.1667, 0.8333, 0.3852], ["Ga", 0.0, 0.0, 0.3852], ["Ga", 0.1667, 0.3333, 0.3852], ["Ga", 0.3333, 0.6667, 0.3852], ["Ga", 0.3333, 0.1667, 0.3852], ["Ga", 0.5, 0.5, 0.3852], ["Ga", 0.6667, 0.8333, 0.3852], ["Ga", 0.5, 0.0, 0.3852], ["Ga", 0.6667, 0.3333, 0.3852], ["Ga", 0.8333, 0.6667, 0.3852], ["Ga", 0.8333, 0.1667, 0.3852], ["N", 0.1667, 0.6667, 0.3713], ["N", 0.3333, 1.0, 0.3713], ["N", 0.1667, 0.1667, 0.3713], ["N", 0.3333, 0.5, 0.3713], ["N", 0.5, 0.8333, 0.3713], ["N", 0.5, 0.3333, 0.3713], ["N", 0.6667, 0.6667, 0.3713], ["N", 0.8333, 1.0, 0.3713], ["N", 0.6667, 0.1667, 0.3713], ["N", 0.8333, 0.5, 0.3713], ["N", 0.0, 0.8333, 0.3713], ["N", 1.0, 0.3333, 0.3713], ["H", 0.3333, 1.0, 0.349], ["H", 0.1667, 0.1667, 0.349], ["H", 0.3333, 0.5, 0.349], ["H", 0.5, 0.8333, 0.349], ["H", 0.6667, 0.6667, 0.349], ["H", 0.6667, 0.1667, 0.349], ["H", 0.8333, 0.5, 0.349], ["H", 0.0, 0.8333, 0.349], ["H", 1.0, 0.3333, 0.349], ["Ga", 0.001, 0.4946, 0.9987], ["Ga", 0.1653, 0.8291, 0.0033], ["Ga", 0.9984, 0.9934, 0.0026], ["Ga", 0.164, 0.3298, 0.0008], ["Ga", 0.334, 0.6627, 0.0007], ["Ga", 0.3341, 0.1608, 0.0009], ["Ga", 0.4949, 0.4935, 0.9983], ["Ga", 0.6627, 0.8295, 0.0013], ["Ga", 0.4983, 0.995, 0.0001], ["Ga", 0.6709, 0.3357, 0.9995], ["Ga", 0.8347, 0.6623, 0.9992], ["Ga", 0.8357, 0.166, 0.0004], ["N", 0.166, 0.6603, 0.0136], ["N", 0.3339, 0.9967, 0.0153], ["N", 0.1674, 0.163, 0.0136], ["N", 0.3336, 0.496, 0.0143], ["N", 0.4977, 0.8298, 0.0151], ["N", 0.5009, 0.3314, 0.0132], ["N", 0.6643, 0.6604, 0.012], ["N", 0.8311, 0.9968, 0.0148], ["N", 0.6661, 0.1653, 0.0124], ["N", 0.8365, 0.4979, 0.014], ["N", 0.9969, 0.8266, 0.0157], ["N", 0.9989, 0.3308, 0.0149], ["Ga", 0.1664, 0.6649, 0.0565], ["Ga", 0.334, 0.0001, 0.0572], ["Ga", 0.1671, 0.1665, 0.0566], ["Ga", 0.3339, 0.4996, 0.0566], ["Ga", 0.4996, 0.8331, 0.057], ["Ga", 0.5006, 0.3337, 0.0562], ["Ga", 0.6664, 0.6654, 0.0558], ["Ga", 0.8329, 0.9999, 0.0569], ["Ga", 0.6667, 0.1667, 0.056], ["Ga", 0.8342, 0.4999, 0.0563], ["Ga", 0.9991, 0.8318, 0.0574], ["Ga", 0.9998, 0.3335, 0.0568], ["N", 0.0, 0.5, 0.0706], ["N", 0.1667, 0.8333, 0.0706], ["N", 0.0, 0.0, 0.0706], ["N", 0.1667, 0.3333, 0.0706], ["N", 0.3333, 0.6667, 0.0706], ["N", 0.3333, 0.1667, 0.0706], ["N", 0.5, 0.5, 0.0706], ["N", 0.6667, 0.8333, 0.0706], ["N", 0.5, 0.0, 0.0706], ["N", 0.6667, 0.3333, 0.0706], ["N", 0.8333, 0.6667, 0.0706], ["N", 0.8333, 0.1667, 0.0706], ["Ga", 0.0, 0.5, 0.1132], ["Ga", 0.1667, 0.8333, 0.1132], ["Ga", 0.0, 0.0, 0.1132], ["Ga", 0.1667, 0.3333, 0.1132], ["Ga", 0.3333, 0.6667, 0.1132], ["Ga", 0.3333, 0.1667, 0.1132], ["Ga", 0.5, 0.5, 0.1132], ["Ga", 0.6667, 0.8333, 0.1132], ["Ga", 0.5, 0.0, 0.1132], ["Ga", 0.6667, 0.3333, 0.1132], ["Ga", 0.8333, 0.6667, 0.1132], ["Ga", 0.8333, 0.1667, 0.1132], ["N", 0.1667, 0.6667, 0.1272], ["N", 0.3333, 1.0, 0.1272], ["N", 0.1667, 0.1667, 0.1272], ["N", 0.3333, 0.5, 0.1272], ["N", 0.5, 0.8333, 0.1272], ["N", 0.5, 0.3333, 0.1272], ["N", 0.6667, 0.6667, 0.1272], ["N", 0.8333, 1.0, 0.1272], ["N", 0.6667, 0.1667, 0.1272], ["N", 0.8333, 0.5, 0.1272], ["N", 0.0, 0.8333, 0.1272], ["N", 1.0, 0.3333, 0.1272], ["Ga", 0.1667, 0.6667, 0.1699], ["Ga", 0.3333, 1.0, 0.1699], ["Ga", 0.1667, 0.1667, 0.1699], ["Ga", 0.3333, 0.5, 0.1699], ["Ga", 0.5, 0.8333, 0.1699], ["Ga", 0.5, 0.3333, 0.1699], ["Ga", 0.6667, 0.6667, 0.1699], ["Ga", 0.8333, 1.0, 0.1699], ["Ga", 0.6667, 0.1667, 0.1699], ["Ga", 0.8333, 0.5, 0.1699], ["Ga", 0.0, 0.8333, 0.1699], ["Ga", 1.0, 0.3333, 0.1699], ["N", 0.0, 0.5, 0.1838], ["N", 0.1667, 0.8333, 0.1838], ["N", 0.0, 0.0, 0.1838], ["N", 0.1667, 0.3333, 0.1838], ["N", 0.3333, 0.6667, 0.1838], ["N", 0.3333, 0.1667, 0.1838], ["N", 0.5, 0.5, 0.1838], ["N", 0.6667, 0.8333, 0.1838], ["N", 0.5, 0.0, 0.1838], ["N", 0.6667, 0.3333, 0.1838], ["N", 0.8333, 0.6667, 0.1838], ["N", 0.8333, 0.1667, 0.1838], ["Ga", 0.0, 0.5, 0.2265], ["Ga", 0.1667, 0.8333, 0.2265], ["Ga", 0.0, 0.0, 0.2265], ["Ga", 0.1667, 0.3333, 0.2265], ["Ga", 0.3333, 0.6667, 0.2265], ["Ga", 0.3333, 0.1667, 0.2265], ["Ga", 0.5, 0.5, 0.2265], ["Ga", 0.6667, 0.8333, 0.2265], ["Ga", 0.5, 0.0, 0.2265], ["Ga", 0.6667, 0.3333, 0.2265], ["Ga", 0.8333, 0.6667, 0.2265], ["Ga", 0.8333, 0.1667, 0.2265], ["N", 0.1667, 0.6667, 0.2405], ["N", 0.3333, 1.0, 0.2405], ["N", 0.1667, 0.1667, 0.2405], ["N", 0.3333, 0.5, 0.2405], ["N", 0.5, 0.8333, 0.2405], ["N", 0.5, 0.3333, 0.2405], ["N", 0.6667, 0.6667, 0.2405], ["N", 0.8333, 1.0, 0.2405], ["N", 0.6667, 0.1667, 0.2405], ["N", 0.8333, 0.5, 0.2405], ["N", 0.0, 0.8333, 0.2405], ["N", 1.0, 0.3333, 0.2405], ["H", 0.3333, 1.0, 0.2627], ["H", 0.1667, 0.1667, 0.2627], ["H", 0.3333, 0.5, 0.2627], ["H", 0.5, 0.8333, 0.2627], ["H", 0.6667, 0.6667, 0.2627], ["H", 0.6667, 0.1667, 0.2627], ["H", 0.8333, 0.5, 0.2627], ["H", 0.0, 0.8333, 0.2627], ["H", 1.0, 0.3333, 0.2627], ["O", 0.0358, 0.8753, 0.8654], ["O", 0.0441, 0.5172, 0.6509], ["Hf", 0.4303, 0.2459, 0.8744], ["O", 0.0012, 0.6957, 0.9121], ["O", 0.4871, 0.7127, 0.7032], ["Hf", 0.9572, 0.3724, 0.7836], ["Hf", 0.89, 0.9918, 0.784], ["O", 0.9841, 0.1451, 0.915], ["O", 0.2853, 0.2022, 0.7078], ["O", 0.9418, 0.1821, 0.8049], ["Hf", 0.831, 0.9889, 0.9398], ["O", 0.6903, 0.0302, 0.6985], ["O", 0.5806, 0.2786, 0.8451], ["O", 0.3434, 0.0192, 0.8627], ["Hf", 0.6431, 0.1733, 0.6816], ["Hf", 0.0672, 0.056, 0.8902], ["Ga", 0.3251, 0.6533, 0.7974], ["Ga", 0.2594, 0.0133, 0.6796], ["O", 0.8607, 0.1643, 0.9605], ["O", 0.1728, 0.3457, 0.6506], ["O", 0.2086, 0.8532, 0.6528], ["O", 0.2721, 0.5208, 0.8571], ["O", 0.8126, 0.8713, 0.7093], ["O", 0.5265, 0.8438, 0.8574], ["O", 0.7586, 0.9999, 0.7599], ["O", 0.1231, 0.6759, 0.8598], ["Ga", 0.8277, 0.4362, 0.7309], ["O", 0.6348, 0.3303, 0.7124], ["Hf", 0.4846, 0.6361, 0.8616], ["O", 0.438, 0.4295, 0.8686], ["O", 0.8487, 0.7858, 0.7689], ["O", 0.6637, 0.3482, 0.6554], ["Hf", 0.3992, 0.5399, 0.7332], ["O", 0.1041, 0.91, 0.7018], ["Hf", 0.1375, 0.2245, 0.7351], ["O", 0.9831, 0.9988, 0.6501], ["O", 0.264, 0.2188, 0.9001], ["O", 0.6794, 0.3756, 0.959], ["O", 0.8614, 0.3432, 0.7006], ["O", 0.8843, 0.8614, 0.9119], ["O", 0.4705, 0.6385, 0.8141], ["Ga", 0.4489, 0.222, 0.7251], ["O", 0.8843, 0.0237, 0.8632], ["Hf", 0.8558, 0.717, 0.8808], ["Ga", 0.5067, 0.7002, 0.6647], ["Ga", 0.5014, 0.318, 0.9437], ["O", 0.6378, 0.4903, 0.7973], ["O", 0.5721, 0.6892, 0.7547], ["O", 0.355, 0.6556, 0.9605], ["O", 0.135, 0.5206, 0.8066], ["Hf", 0.4852, 0.8156, 0.9323], ["O", 0.1399, 0.2083, 0.8555], ["O", 0.9916, 0.5328, 0.7549], ["Hf", 0.7791, 0.3306, 0.8656], ["Hf", 0.9475, 0.8258, 0.7286], ["O", 0.7952, 0.6438, 0.6531], ["O", 0.9742, 0.3468, 0.8585], ["O", 0.541, 0.0503, 0.6497], ["Ga", 0.1154, 0.5215, 0.8467], ["O", 0.367, 0.1528, 0.9606], ["O", 0.7628, 0.3237, 0.7656], ["O", 0.7882, 0.5065, 0.8853], ["O", 0.5418, 0.272, 0.9081], ["Ga", 0.1635, 0.6643, 0.7404], ["Hf", 0.3263, 0.3437, 0.6744], ["Ga", 0.0076, 0.8267, 0.9425], ["Hf", 0.6589, 0.6777, 0.7919], ["O", 0.4992, 0.4679, 0.7031], ["O", 0.8563, 0.1935, 0.6539], ["O", 0.0451, 0.0315, 0.753], ["O", 0.8617, 0.6585, 0.9594], ["O", 0.3127, 0.1699, 0.6528], ["O", 0.1789, 0.4274, 0.9111], ["O", 0.8664, 0.3401, 0.9097], ["Hf", 0.4822, 0.9886, 0.8397], ["O", 0.146, 0.6054, 0.7021], ["O", 0.5377, 0.0935, 0.8034], ["O", 0.4694, 0.9639, 0.9605], ["O", 0.9863, 0.4698, 0.9581], ["O", 0.3429, 0.8644, 0.9129], ["O", 0.4351, 0.0828, 0.6987], ["Hf", 0.1847, 0.8342, 0.8852], ["O", 0.03, 0.3007, 0.754], ["O", 0.9701, 0.9562, 0.9633], ["O", 0.4869, 0.9206, 0.745], ["O", 0.1656, 0.9673, 0.9166], ["Ga", 0.1892, 0.6879, 0.6665], ["O", 0.6887, 0.7036, 0.8644], ["Hf", 0.6291, 0.8815, 0.7293], ["O", 0.7602, 0.8586, 0.8131], ["Ga", 0.2424, 0.3659, 0.88], ["O", 0.006, 0.1789, 0.6987], ["O", 0.4466, 0.1755, 0.7632], ["O", 0.1608, 0.3495, 0.9617], ["Ga", 0.3165, 0.4918, 0.9402], ["O", 0.4899, 0.5217, 0.6513], ["Ga", 0.0076, 0.3166, 0.9343], ["Hf", 0.8541, 0.0151, 0.6756], ["O", 0.4513, 0.65, 0.9071], ["O", 0.4581, 0.454, 0.9565], ["O", 0.6514, 0.847, 0.9614], ["Ga", 0.3184, 0.9767, 0.9434], ["O", 0.3442, 0.6847, 0.6495], ["O", 0.6769, 0.1148, 0.8608], ["O", 0.1633, 0.8437, 0.9637], ["O", 0.8323, 0.604, 0.7157], ["Ga", 0.9738, 0.191, 0.8433], ["Hf", 0.6853, 0.5087, 0.6827], ["Hf", 0.3841, 0.9666, 0.7705], ["O", 0.6711, 0.8459, 0.651], ["Ga", 0.7054, 0.9661, 0.8719], ["O", 0.3608, 0.8356, 0.8075], ["Hf", 0.0357, 0.3705, 0.682], ["Hf", 0.6357, 0.312, 0.7986], ["O", 0.1946, 0.8334, 0.7541], ["Hf", 0.8564, 0.4942, 0.9314], ["O", 0.8214, 0.3737, 0.8207], ["O", 0.3173, 0.3643, 0.755], ["O", 0.23, 0.4159, 0.7038], ["O", 0.6708, 0.9465, 0.911], ["O", 0.2961, 0.6248, 0.7572]]}, "structure_after_r2scan": {"lattice_angstrom": [[9.567, 5.524, 0.0], [-9.567, 5.524, 0.0], [0.0, 0.0, 45.867]], "sites_fractional": [["Ga", 0.0033, 0.5041, 0.611], ["Ga", 0.172, 0.8414, 0.6119], ["Ga", 0.0009, 0.0038, 0.6113], ["Ga", 0.1663, 0.3366, 0.6102], ["Ga", 0.3349, 0.6722, 0.6089], ["Ga", 0.3326, 0.169, 0.6118], ["Ga", 0.5018, 0.5077, 0.61], ["Ga", 0.6715, 0.8412, 0.6104], ["Ga", 0.5065, 0.0085, 0.6116], ["Ga", 0.6686, 0.3387, 0.614], ["Ga", 0.8323, 0.6698, 0.6141], ["Ga", 0.8363, 0.1744, 0.6128], ["N", 0.1681, 0.6734, 0.5973], ["N", 0.3372, 0.0063, 0.5978], ["N", 0.168, 0.1701, 0.5972], ["N", 0.3336, 0.504, 0.5966], ["N", 0.5031, 0.8398, 0.5971], ["N", 0.5013, 0.3379, 0.599], ["N", 0.6693, 0.6724, 0.5973], ["N", 0.8353, 0.0079, 0.5973], ["N", 0.6731, 0.1774, 0.5976], ["N", 0.8351, 0.5041, 0.599], ["N", 0.0011, 0.8345, 0.5989], ["N", 0.0013, 0.3375, 0.5972], ["Ga", 0.1664, 0.6676, 0.5549], ["Ga", 0.334, 0.0008, 0.5553], ["Ga", 0.1668, 0.1669, 0.555], ["Ga", 0.3332, 0.5001, 0.5545], ["Ga", 0.501, 0.8349, 0.5549], ["Ga", 0.5006, 0.3335, 0.5557], ["Ga", 0.6677, 0.6677, 0.5551], ["Ga", 0.8336, 0.0017, 0.5552], ["Ga", 0.6683, 0.1688, 0.5555], ["Ga", 0.833, 0.5003, 0.5561], ["Ga", 0.9997, 0.8328, 0.5559], ["Ga", 0.9995, 0.3332, 0.555], ["N", 0.0, 0.5, 0.5411], ["N", 0.1667, 0.8333, 0.5411], ["N", 0.0, 0.0, 0.5411], ["N", 0.1667, 0.3333, 0.5411], ["N", 0.3333, 0.6667, 0.5411], ["N", 0.3333, 0.1667, 0.5411], ["N", 0.5, 0.5, 0.5411], ["N", 0.6667, 0.8333, 0.5411], ["N", 0.5, 0.0, 0.5411], ["N", 0.6667, 0.3333, 0.5411], ["N", 0.8333, 0.6667, 0.5411], ["N", 0.8333, 0.1667, 0.5411], ["Ga", 0.0, 0.5, 0.4985], ["Ga", 0.1667, 0.8333, 0.4985], ["Ga", 0.0, 0.0, 0.4985], ["Ga", 0.1667, 0.3333, 0.4985], ["Ga", 0.3333, 0.6667, 0.4985], ["Ga", 0.3333, 0.1667, 0.4985], ["Ga", 0.5, 0.5, 0.4985], ["Ga", 0.6667, 0.8333, 0.4985], ["Ga", 0.5, 0.0, 0.4985], ["Ga", 0.6667, 0.3333, 0.4985], ["Ga", 0.8333, 0.6667, 0.4985], ["Ga", 0.8333, 0.1667, 0.4985], ["N", 0.1667, 0.6667, 0.4845], ["N", 0.3333, 1.0, 0.4845], ["N", 0.1667, 0.1667, 0.4845], ["N", 0.3333, 0.5, 0.4845], ["N", 0.5, 0.8333, 0.4845], ["N", 0.5, 0.3333, 0.4845], ["N", 0.6667, 0.6667, 0.4845], ["N", 0.8333, 1.0, 0.4845], ["N", 0.6667, 0.1667, 0.4845], ["N", 0.8333, 0.5, 0.4845], ["N", 0.0, 0.8333, 0.4845], ["N", 1.0, 0.3333, 0.4845], ["Ga", 0.1667, 0.6667, 0.4418], ["Ga", 0.3333, 1.0, 0.4418], ["Ga", 0.1667, 0.1667, 0.4418], ["Ga", 0.3333, 0.5, 0.4418], ["Ga", 0.5, 0.8333, 0.4418], ["Ga", 0.5, 0.3333, 0.4418], ["Ga", 0.6667, 0.6667, 0.4418], ["Ga", 0.8333, 1.0, 0.4418], ["Ga", 0.6667, 0.1667, 0.4418], ["Ga", 0.8333, 0.5, 0.4418], ["Ga", 0.0, 0.8333, 0.4418], ["Ga", 1.0, 0.3333, 0.4418], ["N", 0.0, 0.5, 0.4279], ["N", 0.1667, 0.8333, 0.4279], ["N", 0.0, 0.0, 0.4279], ["N", 0.1667, 0.3333, 0.4279], ["N", 0.3333, 0.6667, 0.4279], ["N", 0.3333, 0.1667, 0.4279], ["N", 0.5, 0.5, 0.4279], ["N", 0.6667, 0.8333, 0.4279], ["N", 0.5, 0.0, 0.4279], ["N", 0.6667, 0.3333, 0.4279], ["N", 0.8333, 0.6667, 0.4279], ["N", 0.8333, 0.1667, 0.4279], ["Ga", 0.0, 0.5, 0.3852], ["Ga", 0.1667, 0.8333, 0.3852], ["Ga", 0.0, 0.0, 0.3852], ["Ga", 0.1667, 0.3333, 0.3852], ["Ga", 0.3333, 0.6667, 0.3852], ["Ga", 0.3333, 0.1667, 0.3852], ["Ga", 0.5, 0.5, 0.3852], ["Ga", 0.6667, 0.8333, 0.3852], ["Ga", 0.5, 0.0, 0.3852], ["Ga", 0.6667, 0.3333, 0.3852], ["Ga", 0.8333, 0.6667, 0.3852], ["Ga", 0.8333, 0.1667, 0.3852], ["N", 0.1667, 0.6667, 0.3713], ["N", 0.3333, 1.0, 0.3713], ["N", 0.1667, 0.1667, 0.3713], ["N", 0.3333, 0.5, 0.3713], ["N", 0.5, 0.8333, 0.3713], ["N", 0.5, 0.3333, 0.3713], ["N", 0.6667, 0.6667, 0.3713], ["N", 0.8333, 1.0, 0.3713], ["N", 0.6667, 0.1667, 0.3713], ["N", 0.8333, 0.5, 0.3713], ["N", 0.0, 0.8333, 0.3713], ["N", 1.0, 0.3333, 0.3713], ["H", 0.3333, 1.0, 0.349], ["H", 0.1667, 0.1667, 0.349], ["H", 0.3333, 0.5, 0.349], ["H", 0.5, 0.8333, 0.349], ["H", 0.6667, 0.6667, 0.349], ["H", 0.6667, 0.1667, 0.349], ["H", 0.8333, 0.5, 0.349], ["H", 0.0, 0.8333, 0.349], ["H", 1.0, 0.3333, 0.349], ["Ga", 0.9994, 0.4928, 0.9985], ["Ga", 0.164, 0.8275, 0.0032], ["Ga", 0.9964, 0.9912, 0.0023], ["Ga", 0.1626, 0.3283, 0.0004], ["Ga", 0.3325, 0.6609, 0.0004], ["Ga", 0.3325, 0.1589, 0.0006], ["Ga", 0.4933, 0.4916, 0.9979], ["Ga", 0.661, 0.828, 0.0012], ["Ga", 0.4964, 0.9929, 0.9999], ["Ga", 0.6692, 0.334, 0.9994], ["Ga", 0.8333, 0.6604, 0.9991], ["Ga", 0.8343, 0.1641, 0.0002], ["N", 0.1649, 0.6588, 0.0136], ["N", 0.3327, 0.9953, 0.0153], ["N", 0.1658, 0.1612, 0.0133], ["N", 0.3326, 0.4944, 0.0141], ["N", 0.4961, 0.8281, 0.015], ["N", 0.4994, 0.3298, 0.0131], ["N", 0.6629, 0.6587, 0.0119], ["N", 0.8298, 0.9951, 0.0147], ["N", 0.6647, 0.1636, 0.0123], ["N", 0.8351, 0.496, 0.0139], ["N", 0.9956, 0.8251, 0.0157], ["N", 0.9979, 0.3293, 0.0148], ["Ga", 0.1662, 0.6646, 0.0564], ["Ga", 0.3338, 0.9999, 0.0572], ["Ga", 0.1669, 0.1664, 0.0564], ["Ga", 0.3338, 0.4995, 0.0564], ["Ga", 0.4993, 0.8329, 0.057], ["Ga", 0.5003, 0.3336, 0.0561], ["Ga", 0.6662, 0.6651, 0.0557], ["Ga", 0.8327, 0.9998, 0.0569], ["Ga", 0.6664, 0.1665, 0.0558], ["Ga", 0.8342, 0.4998, 0.0562], ["Ga", 0.9989, 0.8319, 0.0574], ["Ga", 0.9997, 0.3334, 0.0567], ["N", 0.0, 0.5, 0.0706], ["N", 0.1667, 0.8333, 0.0706], ["N", 0.0, 0.0, 0.0706], ["N", 0.1667, 0.3333, 0.0706], ["N", 0.3333, 0.6667, 0.0706], ["N", 0.3333, 0.1667, 0.0706], ["N", 0.5, 0.5, 0.0706], ["N", 0.6667, 0.8333, 0.0706], ["N", 0.5, 0.0, 0.0706], ["N", 0.6667, 0.3333, 0.0706], ["N", 0.8333, 0.6667, 0.0706], ["N", 0.8333, 0.1667, 0.0706], ["Ga", 0.0, 0.5, 0.1132], ["Ga", 0.1667, 0.8333, 0.1132], ["Ga", 0.0, 0.0, 0.1132], ["Ga", 0.1667, 0.3333, 0.1132], ["Ga", 0.3333, 0.6667, 0.1132], ["Ga", 0.3333, 0.1667, 0.1132], ["Ga", 0.5, 0.5, 0.1132], ["Ga", 0.6667, 0.8333, 0.1132], ["Ga", 0.5, 0.0, 0.1132], ["Ga", 0.6667, 0.3333, 0.1132], ["Ga", 0.8333, 0.6667, 0.1132], ["Ga", 0.8333, 0.1667, 0.1132], ["N", 0.1667, 0.6667, 0.1272], ["N", 0.3333, 1.0, 0.1272], ["N", 0.1667, 0.1667, 0.1272], ["N", 0.3333, 0.5, 0.1272], ["N", 0.5, 0.8333, 0.1272], ["N", 0.5, 0.3333, 0.1272], ["N", 0.6667, 0.6667, 0.1272], ["N", 0.8333, 1.0, 0.1272], ["N", 0.6667, 0.1667, 0.1272], ["N", 0.8333, 0.5, 0.1272], ["N", 0.0, 0.8333, 0.1272], ["N", 1.0, 0.3333, 0.1272], ["Ga", 0.1667, 0.6667, 0.1699], ["Ga", 0.3333, 1.0, 0.1699], ["Ga", 0.1667, 0.1667, 0.1699], ["Ga", 0.3333, 0.5, 0.1699], ["Ga", 0.5, 0.8333, 0.1699], ["Ga", 0.5, 0.3333, 0.1699], ["Ga", 0.6667, 0.6667, 0.1699], ["Ga", 0.8333, 1.0, 0.1699], ["Ga", 0.6667, 0.1667, 0.1699], ["Ga", 0.8333, 0.5, 0.1699], ["Ga", 0.0, 0.8333, 0.1699], ["Ga", 1.0, 0.3333, 0.1699], ["N", 0.0, 0.5, 0.1838], ["N", 0.1667, 0.8333, 0.1838], ["N", 0.0, 0.0, 0.1838], ["N", 0.1667, 0.3333, 0.1838], ["N", 0.3333, 0.6667, 0.1838], ["N", 0.3333, 0.1667, 0.1838], ["N", 0.5, 0.5, 0.1838], ["N", 0.6667, 0.8333, 0.1838], ["N", 0.5, 0.0, 0.1838], ["N", 0.6667, 0.3333, 0.1838], ["N", 0.8333, 0.6667, 0.1838], ["N", 0.8333, 0.1667, 0.1838], ["Ga", 0.0, 0.5, 0.2265], ["Ga", 0.1667, 0.8333, 0.2265], ["Ga", 0.0, 0.0, 0.2265], ["Ga", 0.1667, 0.3333, 0.2265], ["Ga", 0.3333, 0.6667, 0.2265], ["Ga", 0.3333, 0.1667, 0.2265], ["Ga", 0.5, 0.5, 0.2265], ["Ga", 0.6667, 0.8333, 0.2265], ["Ga", 0.5, 0.0, 0.2265], ["Ga", 0.6667, 0.3333, 0.2265], ["Ga", 0.8333, 0.6667, 0.2265], ["Ga", 0.8333, 0.1667, 0.2265], ["N", 0.1667, 0.6667, 0.2405], ["N", 0.3333, 1.0, 0.2405], ["N", 0.1667, 0.1667, 0.2405], ["N", 0.3333, 0.5, 0.2405], ["N", 0.5, 0.8333, 0.2405], ["N", 0.5, 0.3333, 0.2405], ["N", 0.6667, 0.6667, 0.2405], ["N", 0.8333, 1.0, 0.2405], ["N", 0.6667, 0.1667, 0.2405], ["N", 0.8333, 0.5, 0.2405], ["N", 0.0, 0.8333, 0.2405], ["N", 1.0, 0.3333, 0.2405], ["H", 0.3333, 1.0, 0.2627], ["H", 0.1667, 0.1667, 0.2627], ["H", 0.3333, 0.5, 0.2627], ["H", 0.5, 0.8333, 0.2627], ["H", 0.6667, 0.6667, 0.2627], ["H", 0.6667, 0.1667, 0.2627], ["H", 0.8333, 0.5, 0.2627], ["H", 0.0, 0.8333, 0.2627], ["H", 1.0, 0.3333, 0.2627], ["O", 0.0293, 0.8688, 0.8655], ["O", 0.0419, 0.515, 0.6506], ["Hf", 0.4251, 0.238, 0.8741], ["O", 0.9976, 0.6912, 0.9121], ["O", 0.4843, 0.7101, 0.7034], ["Hf", 0.9509, 0.365, 0.7837], ["Hf", 0.8867, 0.9885, 0.784], ["O", 0.98, 0.1394, 0.9151], ["O", 0.2835, 0.1992, 0.7076], ["O", 0.9366, 0.1782, 0.805], ["Hf", 0.8253, 0.9836, 0.9395], ["O", 0.6865, 0.0259, 0.6986], ["O", 0.5788, 0.2832, 0.8453], ["O", 0.3374, 0.0123, 0.8623], ["Hf", 0.6407, 0.1693, 0.6815], ["Hf", 0.0615, 0.0508, 0.8899], ["Ga", 0.3191, 0.6432, 0.7972], ["Ga", 0.2567, 0.0117, 0.6795], ["O", 0.8581, 0.1597, 0.9605], ["O", 0.1704, 0.3433, 0.6505], ["O", 0.2062, 0.8503, 0.6527], ["O", 0.2675, 0.5143, 0.8565], ["O", 0.8112, 0.8688, 0.7094], ["O", 0.522, 0.8354, 0.8574], ["O", 0.7586, 0.0003, 0.7595], ["O", 0.1217, 0.6716, 0.8597], ["Ga", 0.8221, 0.4304, 0.7311], ["O", 0.631, 0.3261, 0.7124], ["Hf", 0.4802, 0.6279, 0.8612], ["O", 0.4317, 0.4219, 0.8685], ["O", 0.846, 0.7822, 0.769], ["O", 0.6627, 0.3455, 0.6552], ["Hf", 0.3987, 0.5367, 0.7333], ["O", 0.1003, 0.908, 0.7013], ["Hf", 0.1356, 0.2218, 0.7353], ["O", 0.981, 0.9979, 0.65], ["O", 0.2582, 0.2113, 0.8995], ["O", 0.6758, 0.3717, 0.9589], ["O", 0.8581, 0.3392, 0.7006], ["O", 0.8751, 0.8539, 0.9119], ["O", 0.4657, 0.6305, 0.8138], ["Ga", 0.4455, 0.2158, 0.725], ["O", 0.877, 0.0185, 0.8633], ["Hf", 0.8492, 0.7112, 0.8809], ["Ga", 0.5044, 0.6984, 0.665], ["Ga", 0.4981, 0.314, 0.9433], ["O", 0.6362, 0.4854, 0.7961], ["O", 0.5699, 0.6865, 0.755], ["O", 0.3513, 0.6515, 0.9603], ["O", 0.1287, 0.5137, 0.8064], ["Hf", 0.4806, 0.8113, 0.9321], ["O", 0.1322, 0.2026, 0.8555], ["O", 0.9862, 0.5255, 0.7548], ["Hf", 0.7724, 0.3247, 0.8657], ["Hf", 0.9474, 0.8245, 0.7289], ["O", 0.7924, 0.6413, 0.6529], ["O", 0.9681, 0.3421, 0.8587], ["O", 0.5413, 0.0476, 0.6494], ["Ga", 0.1103, 0.5153, 0.8465], ["O", 0.3639, 0.1495, 0.9604], ["O", 0.7564, 0.316, 0.7656], ["O", 0.7848, 0.5011, 0.886], ["O", 0.5358, 0.264, 0.908], ["Ga", 0.1578, 0.657, 0.7405], ["Hf", 0.3237, 0.3421, 0.6744], ["Ga", 0.0039, 0.8225, 0.9425], ["Hf", 0.6575, 0.6744, 0.792], ["O", 0.4984, 0.4667, 0.7028], ["O", 0.8534, 0.1903, 0.6539], ["O", 0.0424, 0.0277, 0.7528], ["O", 0.859, 0.6538, 0.9593], ["O", 0.3123, 0.1692, 0.6526], ["O", 0.175, 0.4225, 0.9106], ["O", 0.8621, 0.3337, 0.9101], ["Hf", 0.4709, 0.9745, 0.8393], ["O", 0.1414, 0.6004, 0.702], ["O", 0.5253, 0.0868, 0.8043], ["O", 0.4645, 0.9592, 0.9605], ["O", 0.9837, 0.4658, 0.9581], ["O", 0.3386, 0.8599, 0.9127], ["O", 0.4321, 0.0778, 0.6983], ["Hf", 0.1786, 0.8279, 0.8852], ["O", 0.0273, 0.2959, 0.7542], ["O", 0.964, 0.9502, 0.9632], ["O", 0.4829, 0.9147, 0.7457], ["O", 0.1597, 0.9619, 0.9167], ["Ga", 0.1864, 0.6848, 0.6666], ["O", 0.6831, 0.6865, 0.8617], ["Hf", 0.6269, 0.8789, 0.7296], ["O", 0.7543, 0.857, 0.8127], ["Ga", 0.2382, 0.3599, 0.8797], ["O", 0.0051, 0.1774, 0.6987], ["O", 0.439, 0.166, 0.7629], ["O", 0.159, 0.3464, 0.9613], ["Ga", 0.3139, 0.4887, 0.9396], ["O", 0.4855, 0.5191, 0.6511], ["Ga", 0.0043, 0.3115, 0.9342], ["Hf", 0.8525, 0.0131, 0.676], ["O", 0.4478, 0.6444, 0.9072], ["O", 0.4556, 0.4505, 0.9562], ["O", 0.6467, 0.8437, 0.9614], ["Ga", 0.3145, 0.9735, 0.9431], ["O", 0.3419, 0.683, 0.6496], ["O", 0.667, 0.1089, 0.8603], ["O", 0.1603, 0.8414, 0.9637], ["O", 0.8305, 0.6006, 0.7156], ["Ga", 0.9664, 0.186, 0.8434], ["Hf", 0.6848, 0.5065, 0.6826], ["Hf", 0.3768, 0.959, 0.7705], ["O", 0.6691, 0.8434, 0.6511], ["Ga", 0.6987, 0.9637, 0.8717], ["O", 0.3541, 0.8253, 0.8073], ["Hf", 0.0344, 0.3697, 0.6823], ["Hf", 0.6303, 0.3062, 0.7987], ["O", 0.1878, 0.8268, 0.7536], ["Hf", 0.8533, 0.4895, 0.9313], ["O", 0.8148, 0.3648, 0.8206], ["O", 0.3165, 0.3611, 0.7549], ["O", 0.2284, 0.4133, 0.7041], ["O", 0.6655, 0.9423, 0.9107], ["O", 0.2918, 0.6188, 0.757]]}, "definitions": "The barrier for holes is the channel's valence edge less the insulator's, and that for electrons is the insulator's conduction edge less the channel's. By our own rule, the glass's valence edge passes over one filled level for every 20 anions, which in oxides usually puts it 0.2 to 0.7 eV under the highest, and with nitrogen can put it further. Its conduction edge passes over up to as many empty levels that are spread over fewer than ten atoms.", "notes_on_the_results": {"known_limit": "Against 12 measured cases on GaN and SiC, ten of this method's conduction edges were within about 0.8 eV, as often high as low. MgO's was about 3 eV too low, and that of an oxide of Al and Ti 1.5 eV too high. So a change in the barrier for electrons between insulators was no better than predicting none. "}, "run_times": ["r²SCAN and HSE06 on the channel's crystal (4 atoms): 11 s on 16 vCPUs (Intel Xeon).", "melt, quench and vibrations of the glass with PET-MAD, 6 runs (112 atoms): 1,640 to 2,486 s each on 4 vCPUs (AMD EPYC).", "r²SCAN relaxation of the glass in the DFT code, 6 runs (112 atoms): 163 to 326 s each on 16 vCPUs (AMD EPYC, Intel Xeon).", "levels of the glass in the DFT code, once with HSE06 and twice with dielectric-dependent PBE0, 6 runs (112 atoms): 487 to 642 s each on 16 vCPUs (AMD EPYC).", "melt and quench of the insulator on the channel with PET-MAD, 10 runs (289 atoms): 769 to 1,496 s each on 16 vCPUs (AMD EPYC, Intel Xeon).", "r²SCAN relaxation of the stack in the DFT code, 10 runs (379 atoms): 390 to 1,091 s each on 16 vCPUs (AMD EPYC)."]}